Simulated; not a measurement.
{"formula": "TlMnAlF6", "space_group": "Imma", "property": "relaxed structure and formation energy", "method": {"name": "r²SCAN+U (U = 1.7 eV on Mn)", "program": "our DFT code", "known_error": "On oxides and halides with a U in our tests, it missed measured formation enthalpies by 0.03 eV per atom and volumes by 1% on average. Its competing phases and elements may have used any of our builds. Put on one zero, their energies agreed within 0.13 meV per atom in nine of ten, but about one magnetic run in fifty ended in another state."}, "notes": ["A learned potential took the relaxation's first steps, and DFT finished it. No distortion of lower symmetry was looked for, except any that an order of spins or orbitals brings, so the crystal may be unstable against one.", "The values with spin–orbit coupling rest on a further run, with no atom moved and the spins started along c. All the others leave it out. In our tests on six compounds, our DFT code and VASP differed by 0.01 eV per atom on average in the coupling's effect on the formation energy.", "The hull is built from a list of measured and predicted phases of these elements, in the same method. Most of those were relaxed by a learned potential and then loosely by DFT, which in a few left the potential's cell as it was.", "The energies of the metals with a U, and of O₂, F₂ and Cl₂, each have a shift that is fitted to measured formation enthalpies.", "In our tests on fluorides of Cr and Co, the method favoured the metal's higher valence by about 0.2 eV per metal atom, which bears on the energy above the hull.", "A label such as F1 counts that element's sites, in the structure's order.", "The formation energy is relative to hcp Tl, Mn's fitted energy, fcc Al and F₂'s fitted energy.", "Our list of phases has no other structure of this formula, so none was compared.", "In our tests on five chlorides and bromides, the gap in r²SCAN with a U was up to 1.5 eV too narrow. We have tested no fluoride, whose gap may be several eV too narrow.", "With spin–orbit coupling a gap in r²SCAN+U is usually too narrow, so it needn't be nearer the real one than the gap without.", "r²SCAN+U can choose the wrong magnetic order, or give one to a crystal that really has none."], "structure": {"cell": {"a": 7.143, "b": 7.284, "c": 10.087}, "sites": [["Tl", "4e", 0, 0.25, 0.6283], ["Mn", "4a", 0, 0, 0], ["Al", "4c", 0.25, 0.25, 0.25], ["F", "4e", 0, 0.25, 0.2773], ["F", "4e", 0, 0.25, 0.8984], ["F", "16j", 0.2264, 0.0754, 0.1258]], "relaxed_in": "r²SCAN+U (U = 1.7 eV on Mn)", "before_relaxation": {"source": "a guess, made by putting other elements into another crystal's structure, and relaxing or resizing it with learned potentials", "space_group": "Imma", "cell": {"a": 7.091, "b": 7.295, "c": 10.096}, "sites": [["Tl", "4e", 0, 0.25, 0.6322], ["Mn", "4a", 0, 0, 0], ["Al", "4c", 0.25, 0.25, 0.25], ["F", "4e", 0, 0.25, 0.2789], ["F", "4e", 0, 0.25, 0.8992], ["F", "16j", 0.2252, 0.0751, 0.1262]]}}, "values": {"formation_energy_eV_per_atom": -3.171, "energy_above_hull_meV_per_atom": 0, "band_gap_eV": 3.61, "gap_is_direct": false, "least_direct_gap_eV": 3.64, "density_g_per_cm3": 5.07, "volume_Å3_per_atom": 14.58, "magnetic_order": "antiferromagnetic", "kind_of_order_is_decided_in_this_method": true, "net_moment_μB_per_formula_unit": 0.0, "formation_energy_with_spin_orbit_eV_per_atom": -3.148, "band_gap_with_spin_orbit_eV": 3.24, "dimensions_of_bonding": 3, "is_polar": false, "nearest_neighbours_Å": {"Al–F": 1.79, "Mn–F": 2.09, "Tl–F": 2.72}, "neighbours": {"Tl": "5 F (1 at 2.72 and 4 at 3.07 Å) [TlF₅ square pyramid; 5 more F at 3.47 to 3.54 Å]", "Mn": "6 F (2 at 2.09 and 4 at 2.13 Å) [MnF₆ octahedron, angles 81 to 99°]", "Al": "6 F (4 at 1.79 and 2 at 1.81 Å) [AlF₆ octahedron]", "F1": "2 Al at 1.81 Å (162° apart)", "F2": "2 Mn at 2.09 Å (121° apart) and 1 Tl at 2.72 Å", "F3": "1 Al at 1.79 Å, 1 Mn at 2.13 Å (Al–F–Mn 132°) and 1 Tl at 3.07 Å"}, "shortest_distances_of_other_pairs_Å": {"Al–Al": 3.57, "Mn–Al": 3.59, "Mn–Mn": 3.64}, "lowest_mixture_of_other_formulas": [{"formula": "TlAlF4", "space_group": "C2/c", "share_of_atoms": 0.667, "formation_energy_eV_per_atom": -3.277, "structure_is_from": "the Materials Project"}, {"formula": "MnF2", "space_group": "P4_2/mnm", "share_of_atoms": 0.333, "formation_energy_eV_per_atom": -2.953, "structure_is_from": "the Materials Project"}], "energy_above_that_mixture_meV_per_atom": -2}, "notes_on_the_results": {"notes": ["Through its 5 F, Tl shares corners with 6 Mn and 4 Al. Through its 6 F, Mn shares corners with 6 Tl, 2 Mn (Mn–F–Mn 121°) and 4 Al. Through its 6 F, Al shares corners with 4 Tl, 4 Mn and 2 Al (Al–F–Al 162°).", "The relaxed crystal is itself among the listed phases, one built by analogy with a form of CsMnAlF₆.", "Occupations of the d shells' natural orbitals, out of 1 for each spin, with U = 1.7 eV on Mn: Mn, majority 1.00 × 4, 0.99 and minority 0.07, 0.06, 0.02 × 3.", "The band gap is indirect, from a point near k = (0.5, 0.5, 0.44) to a point near k = (0.63, 0.01, 0.06). The least direct gap lies at a point near k = (0.62, 0.04, 0.26). Here k is in the reciprocal axes of the conventional cell."]}, "run_times": {"relaxation_and_ground_state": ["The learned potential PET-OMat, first guess at the structure, which DFT may not use (18 atoms): 23 s on 4 vCPUs (AMD EPYC).", "Our DFT code, r²SCAN+U single point, 6 runs (spin-polarised): from 12 s (18 atoms, 3×3×3 k-mesh, light settings) to 38 s (36 atoms, 16 k-points, light settings) on 4 vCPUs (Intel Xeon), summing to 2.3 min.", "Our DFT code, r²SCAN+U single point, 5 runs (spin-polarised, light settings): from 5 s (36 atoms, 16 k-points) to 17 s (72 atoms, 8 k-points) on 16 vCPUs, summing to 47 s.", "Our DFT code, r²SCAN+U relaxation, 3 runs (18 atoms, spin-polarised): from 9 s (144 k-points, 2 steps) to 16 s (144 k-points, 4 steps) on 16 vCPUs (AMD EPYC), summing to 35 s.", "Our DFT code, r²SCAN+U single point with band energies, 5 runs (18 atoms, spin-polarised): from 6 s (3×3×3 k-mesh, bands at 15 k-points) to 34 s (144 k-points, bands at 30 k-points) on 16 vCPUs, summing to 93 s.", "Our DFT code, r²SCAN+U+SOC single point with band energies, 2 runs (18 atoms, 3×3×3 k-mesh): 14 s (bands at 15 k-points) and 17 s (with a search for the band edges over many further k-points) on 16 vCPUs (Intel Xeon).", "Together these used 66 vCPU-minutes."]}}